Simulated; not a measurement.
{"formula": "Ca2Sc2CBi2", "space_group": "I4/mmm", "property": "plasma frequency and Fermi velocity", "method": {"name": "r²SCAN", "program": "The DFT code and BoltzTraP2 26.3.1", "known_error": "In our tests on 28 metals, its plasma frequencies missed the measured ones by 13% in the median and were mostly too high, most of all in the magnets Fe and FeSn, at 1.7 and 2.6 times the measured."}, "notes": ["BoltzTraP2 interpolated the bands from 1885 irreducible k-points. The sums over the Fermi surface are at 300 K, without spin–orbit coupling. The plasma frequency is Drude's, unscreened. All electrons are taken to have one mean free path λ, which isn't calculated. Correlations that make electrons heavier are left out."], "caution": "Some of these results are doubtful; see the notes after them.", "structure": {"cell": {"a": 4.595, "c": 16.149}, "sites": [["Ca", "4e", 0, 0, 0.1596], ["Sc", "4c", 0, 0.5, 0], ["C", "2a", 0, 0, 0], ["Bi", "4e", 0, 0, 0.3653]], "relaxed_in": "r²SCAN", "starting_structure": "a calculated one from the Alexandria database"}, "values": {"plasma_frequency_eV": 0.78, "rms_fermi_velocity_1e5_m_per_s": 4.7, "resistivity_times_mean_free_path_1e-16_ohm_m2": 412, "lowest_plasma_frequency_eV": 0.54, "highest_plasma_frequency_eV": 0.87, "resistivity_times_mean_free_path_along_best_axis_1e-16_ohm_m2": 326, "resistivity_times_mean_free_path_along_worst_axis_1e-16_ohm_m2": 875}, "ground_state": {"method": "r²SCAN", "program": "dft", "energy_above_hull_meV_per_atom": 0, "magnetic_order": "none"}, "notes_on_the_results": {"notes": ["The plasma frequency is 0.87 eV in the ab plane and 0.54 along c, with a root mean square of 0.78. On their own k-mesh, these sums have 0.025 states per eV and atom at the Fermi level.", "The resistivity times λ is 326 × 10⁻¹⁶ Ω m² in the ab plane and 875 along c, with a harmonic mean of 412.", "In this method it has few carriers, whose number rests on a slight overlap of the bands, so these figures are only rough.", "The remaining notes are on the crystal's structure and ground state.", "Spin–orbit coupling takes the ground state's density of states at the Fermi level from 0.03 to 0.05 per eV per atom."]}, "run_times": {"this_property": ["r²SCAN single point with band energies, 2 runs (7 atoms, 288 k-points): 17 s (bands at 48 k-points) and 24 s (bands at 117 k-points) on 4 vCPUs (AMD EPYC).", "r²SCAN single point with band energies, 7 runs (7 atoms, 288 k-points): from 9 s (bands at 320 k-points) to 31 s (bands at 1,885 k-points) on 16 vCPUs (AMD EPYC), summing to 1.7 min.", "BoltzTraP2, band interpolation and Boltzmann transport, 5 runs (7 atoms, 6 bands): from 3 s (48 irreducible k-points) to 23 s (1,885 irreducible k-points) on 4 vCPUs (Intel Xeon), summing to 39 s.", "Together these used 32 vCPU-minutes."]}}